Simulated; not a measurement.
{"formula": "CoRhCuGe", "space_group": "F-43m", "property": "Bader charges", "method": {"name": "r²SCAN, with Bader's analysis of the density", "program": "our DFT code", "known_error": "In our tests on over 100 crystals, our DFT code's and VASP's mean charges of an element differed by 0.01 e in the median, and by about 0.3 e at most, in perchlorates, where our DFT code's match a calculation with all the electrons."}, "notes": ["A Bader charge is not an oxidation state: in a salt it's usually smaller, and in an alloy it also counts how the atoms share the space.", "Our own script averages the atoms' charges, and gives any maximum of the density on a bond between two like atoms of a non-metal or metalloid to those atoms.", "Electrons between the atoms, as in an electride, count as an atom's unless the density has a maximum there.", "The remaining notes are on the crystal's structure and ground state.", "r²SCAN puts the magnetic metals Cr, Fe and Co too low in energy beside many of their compounds, so one that has been made can seem unstable, most of all where that element is among its competing phases.", "r²SCAN can give a metal moments that are too large, or that the real one lacks, and can choose the wrong order."], "values": {"mean_charges_e": {"Co": 0.19, "Rh": -0.59, "Cu": 0.16, "Ge": 0.24}, "mean_basin_volumes_Å3": {"Co": 11.0, "Rh": 15.6, "Cu": 10.4, "Ge": 12.8}}, "structure": {"cell": {"a": 5.842}, "sites": [["Co", "4a", 0, 0, 0], ["Rh", "4b", 0.5, 0.5, 0.5], ["Cu", "4c", 0.25, 0.25, 0.25], ["Ge", "4d", 0.75, 0.75, 0.75]], "relaxed_in": "r²SCAN", "starting_structure": "a calculated one from the Alexandria database"}, "ground_state": {"method": "r²SCAN", "program": "our DFT code", "energy_above_hull_meV_per_atom": 122, "magnetic_order": "antiferromagnetic"}, "run_times": {"this_property": ["Our DFT code, r²SCAN single point with Bader charges (8 atoms, 864 k-points, spin-polarised): 4.5 min on 4 vCPUs (Intel Xeon)."]}}